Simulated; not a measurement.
{"formula": "CrTaS4", "space_group": "P2/m", "property": "one free layer's structure and bands, and the energy to peel it off the crystal", "method": {"name": "r²SCAN+rVV10, with HSE06 for the gap that is marked so", "program": "dft", "known_error": "Layers with moments or a Hubbard U are all but untested against measurement, and in our tests of r²SCAN+rVV10 on others its exfoliation energies lay within the wide scatter of measurements for three crystals and 35% under the one measurement for a fourth, the gaps of 11 monolayers were on average a fifth narrower than tunnelling spectra give on a substrate (which itself narrows them), and the ionisation energies of three dichalcogenides were within 0.15 eV of the usual values on a substrate, so that with the narrow gaps their affinities came out 0.4 to 0.6 eV too large, while wide-gap BN's ionisation energy was 1.5 eV too small. Those tests were all without HSE06."}, "notes": ["The gap is called direct or indirect in the zone of the layer's magnetic cell.", "X lies along the layer's a, and Y along its b.", "The layer's other figures leave out spin–orbit coupling.", "The free layer keeps the order of spins that it has within the crystal, and no other was tried.", "The shortest contact between the crystal's layers is S–S.", "The layer was relaxed with about 14 Å of vacuum between its images, keeping its symmetry, and wasn't tested for distortions or unstable vibrations. Its cell is converged to about 0.3% by its stress, with any steps made between relaxations in fixed cells.", "The space group and the ground state are the bulk crystal's, as are the sizes of the errors in the later notes, though their warnings about the method hold for the layer too.", "The remaining notes are on the crystal's structure and ground state.", "r²SCAN+rVV10 can give a metal moments that are too large, or that the real one lacks, and can choose the wrong order."], "caution": "Some of these results are doubtful; see the notes after them.", "structure": {"free_layer": {"layer_group_in_its_standard_setting": "p2/m11", "cell": {"a": 3.44, "b": 11.661, "gamma": 90.0}, "columns": ["element", "x", "y", "height_Å", "moment_within_its_sphere_μB"], "atoms": [["Cr", 0.0, 0.0, 0.0, -2.63], ["Cr", 0.0, 0.5, 0.0, 2.63], ["Ta", 0.5, 0.25, 0.0, 0.0], ["Ta", 0.5, 0.75, 0.0, 0.0], ["S", 0.0, 0.165, -1.442, 0.02], ["S", 0.0, 0.665, -1.442, -0.02], ["S", 0.5, 0.4195, -1.393, -0.03], ["S", 0.5, 0.9195, -1.393, 0.03], ["S", 0.5, 0.0805, 1.393, 0.03], ["S", 0.5, 0.5805, 1.393, -0.03], ["S", 0.0, 0.335, 1.442, -0.02], ["S", 0.0, 0.835, 1.442, 0.02]], "relaxed_in": "r²SCAN+rVV10"}, "bulk_crystal": {"cell": {"a": 5.83, "b": 3.44, "c": 6.241, "beta": 107.82}, "sites": [["Cr", "1a", 0, 0, 0], ["Ta", "1e", 0.5, 0.5, 0], ["S", "2m", 0.2507, 0, 0.7572], ["S", "2n", 0.2375, 0.5, 0.2344]], "relaxed_in": "r²SCAN+rVV10", "starting_structure": "a calculated one from the Alexandria database"}}, "values": {"exfoliation_energy_meV_per_Å2": 19.3, "exfoliation_energy_meV_per_atom": 65, "exfoliation_energy_from_a_better_stacking_meV_per_Å2": 21.1, "layer_band_gap_eV": 0.13, "layer_gap_is_direct": null, "layer_least_direct_gap_eV": 0.14, "layer_least_direct_gap_at": "Γ", "layer_band_gap_hse06_eV": 0.46, "layer_band_gap_with_spin_orbit_eV": 0.12, "layer_ionisation_energy_eV": 6.08, "layer_electron_affinity_eV": 5.96, "layer_magnetic_order": "antiferromagnetic", "layer_thickness_between_outermost_nuclei_Å": 2.88, "layer_strain_when_freed_percent": 0.0, "layer_spacing_in_the_crystal_Å": 5.94, "shortest_contact_between_layers_Å": 3.62}, "ground_state": {"method": "r²SCAN+rVV10", "program": "dft", "energy_above_hull_meV_per_atom": 12, "magnetic_order": "antiferromagnetic"}, "notes_on_the_results": {"notes": ["By an estimate from runs of rigid layers, the crystal would gain 1.8 meV/Å² by sliding its layers to another stacking.", "The layer's gap comes out indirect, with its valence top at Γ and its conduction bottom at Y, but by under 0.1 eV, too little for the method to settle.", "In HSE06, by the DFT code, at the same positions and without spin–orbit coupling, the layer's gap is 0.46 eV. The crystal's gap in HSE06 is 0.22 eV.", "In the DFT code's r²SCAN+rVV10, the layer's gap is 0.12 eV with spin–orbit coupling and 0.13 eV without. The gaps alone don't show whether it has inverted the bands. The run with the coupling was started with the spins along the layer's normal.", "The cell given is the layer's magnetic one, with 2 times the area of its chemical cell.", "r²SCAN can give a metal moments that the real one lacks, so the layer's may be false, and so may the gap that it has with them.", "The remaining notes are on the crystal's structure and ground state.", "The crystal lies 12 meV per atom above another structure of this formula, one built by analogy in space group C2.", "The ground state's bands, in r²SCAN+rVV10, touch or overlap only slightly, and that functional can close a real gap."]}, "run_times": {"this_property": ["r²SCAN+rVV10 single point, 11 runs (12 atoms, spin-polarised): from 11 s (27 k-points, cell with vacuum) to 62 s (880 k-points) on 16 vCPUs (AMD EPYC), summing to 7.2 min.", "r²SCAN+rVV10 relaxation in a fixed cell, 3 runs (12 atoms, 80 k-points, spin-polarised, cell with vacuum): from 21 s (3 steps) to 30 s (4 steps) on 16 vCPUs (AMD EPYC), summing to 79 s.", "r²SCAN+rVV10 single point with band energies, 5 runs (12 atoms, spin-polarised, cell with vacuum): from 13 s (20 k-points, bands at 12 k-points) to 31 s (27 k-points, bands at 82 k-points) on 16 vCPUs (AMD EPYC), summing to 1.8 min.", "HSE06 single point with band energies, 3 runs (12 atoms, 10 k-points, spin-polarised, cell with vacuum): from 28 s (bands at 3 k-points) to 33 s (bands at 5 k-points) on 32 vCPUs (AMD EPYC), summing to 90 s.", "HSE06 single point with band energies, 3 runs (12 atoms, 72 k-points, spin-polarised): from 51 s (bands at 5 k-points) to 61 s (bands at 4 k-points) on 16 vCPUs (AMD EPYC), summing to 2.8 min.", "PBEsol+U single point, 12 runs (12 atoms, spin-polarised): from 8 s (12 k-points) to 16 s (6 k-points, cell with vacuum) on 4 vCPUs (AMD EPYC), summing to 2.4 min.", "PBEsol+U search for the lowest filling of the orbitals, 2 runs (12 atoms, spin-polarised, light settings): 9 s (12 k-points) and 13 s (6 k-points, cell with vacuum) on 4 vCPUs (AMD EPYC).", "r²SCAN+rVV10+SOC single point with band energies, 2 runs (12 atoms, 20 k-points, cell with vacuum): 24 s (bands at 12 k-points) and 28 s (with a search for the band edges over many further k-points) on 16 vCPUs (AMD EPYC).", "Together these used 4.7 vCPU-hours."]}}